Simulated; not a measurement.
{"formula": "Ru2InP", "space_group": "Pmmn", "property": "band gap", "method": {"name": "HSE06, without phonons or spin–orbit coupling, but for the values that name the coupling", "program": "dft", "known_error": "In our tests HSE06 closed several narrow gaps, of up to 0.3 eV, and an optical one of 0.75 eV. A zero can also be false where the real crystal has a lower symmetry."}, "structure": {"origin_choice": 2, "cell": {"a": 3.168, "b": 5.908, "c": 6.806}, "sites": [["Ru", "4e", 0.25, 0.5016, 0.1846], ["In", "2a", 0.25, 0.25, 0.5416], ["P", "2b", 0.25, 0.75, 0.9195]], "relaxed_in": "r²SCAN", "starting_structure": "a guess, made by putting other elements into another crystal's structure, and relaxing or resizing it with learned potentials"}, "values": {"band_gap_eV": 0.0, "band_gap_with_spin_orbit_eV": 0.0}, "ground_state": {"method": "r²SCAN", "program": "dft", "energy_above_hull_meV_per_atom": 0, "band_gap_eV": 0.0, "magnetic_order": "none"}, "notes_on_the_results": {"notes": ["When HSE06 is made self-consistent with spin–orbit coupling, there is still no gap."]}, "run_times": {"this_property": ["HSE06 single point with band energies (8 atoms, 162 k-points, bands at 12 k-points): 2.8 min on 16 vCPUs (AMD EPYC).", "r²SCAN+SOC single point with band energies (8 atoms, 216 k-points, with a search for the band edges over many further k-points): 17 s on 16 vCPUs (AMD EPYC).", "HSE06+SOC single point with band energies (8 atoms, 162 k-points, bands at 3 k-points): 10 min on 16 vCPUs (AMD EPYC).", "Together these used 3.5 vCPU-hours."]}}